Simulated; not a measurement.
{"formula": "BaCu2S2", "space_group": "I4/mmm", "property": "surface energy and band edges", "of": {"face": "(1 0 1)", "termination": "half a plane of Ba, with Cu at 0.93 Å beneath it as cut"}, "method": {"name": "r²SCAN on a slab, with HSE06 for the band edges that are marked so", "program": "dft", "known_error": "In our tests on ten faces, ionisation energies were on average 0.4 eV off in HSE06 and 0.8 in r²SCAN, and up to 1.1 and 1.7 too low (MgO), and seven faces' affinities 0.3 and 0.4 eV off on average, and up to 0.9 and 1.2; the surface energy is untested."}, "notes": ["The cut leaves half of one plane on each side, and a face that ends in a whole plane can have very different values.", "The slab is bare and stoichiometric. A learned potential (PET-OMat) chose its cut and starting positions, from which r²SCAN relaxed it, with its middle held. A reconstruction may have been missed.", "The remaining notes are on the crystal's structure and ground state.", "A real form can lie above another if it is made at high pressure or temperature. DFT can also misrank two forms, as r²SCAN puts rutile above anatase, and hcp Co above bcc.", "r²SCAN puts Cu's and Ag's filled d levels too high, so such a compound's gap is typically 0.6 to 1.1 eV too narrow, and can close."], "values": {"surface_energy_J_per_m2": 0.56, "ionisation_energy_eV": 2.44, "electron_affinity_eV": 1.71, "ionisation_energy_hse06_eV": 2.93, "electron_affinity_hse06_eV": 1.49, "gap_at_face_eV": 0.74, "tensile_surface_stress_averaged_over_directions_N_per_m": 0.1, "outer_atoms_move_out_from_slab_middle_A": {"Ba": -0.31}}, "structure": {"cell": {"a": 3.888, "c": 12.639}, "sites": [["Ba", "2a", 0, 0, 0], ["Cu", "4d", 0, 0.5, 0.25], ["S", "4e", 0, 0, 0.3599]], "relaxed_in": "r²SCAN", "starting_structure": "a calculated one from the Materials Project", "slab": {"atoms": 60, "thickness_A": 22.3, "surface_cell": {"a": 6.89, "b": 7.78, "gamma": 73.6}}}, "ground_state": {"method": "r²SCAN", "program": "dft", "energy_above_hull_meV_per_atom": 19, "magnetic_order": "none"}, "notes_on_the_results": {"notes": ["The cut breaks 15.6 Ba–S (3.27 Å) and 7.8 Cu–S (2.39 Å) bonds per nm², besides 7.8 Cu–Cu (2.75 Å) contacts, for the two new faces together.", "Another cut of this face gives 0.62 J/m².", "The remaining notes are on the crystal's structure and ground state.", "The crystal lies 19 meV per atom above another structure of this formula, one from our own calculations in space group P2_1/c.", "Another structure of this formula, a measured one (COD 1521193) in space group Pnma, lies 9 meV per atom below the crystal."]}, "run_times": {"this_property": ["The learned potential PET-OMat, first guess at the structure, which DFT may not use (5 atoms): 7 s on 4 vCPUs (AMD EPYC).", "The learned potential PET-OMat, screening and relaxations of candidate slabs, 4 runs (at most 128 atoms): from 36 s (1 face) to 5.2 min (12 faces) on 16 vCPUs (AMD EPYC), summing to 7.5 min.", "r²SCAN relaxation in a fixed cell, 8 runs (cell with vacuum): from 13 s (20 atoms, 25 k-points, 4 steps) to 55 s (60 atoms, 12 k-points, 6 steps) on 16 vCPUs (AMD EPYC), summing to 3.7 min.", "r²SCAN single point, 8 runs (cell with vacuum): from 15 s (20 atoms, 64 k-points) to 57 s (35 atoms, 32 k-points) on 16 vCPUs (AMD EPYC), summing to 4.0 min.", "r²SCAN single point, 8 runs: from 9 s (5 atoms, 384 k-points) to 23 s (25 atoms, 10 k-points, cell with vacuum) on 4 vCPUs (AMD EPYC), summing to 2.2 min.", "r²SCAN single point with band energies, 4 runs (cell with vacuum): from 36 s (30 atoms, 36 k-points, bands at 28 k-points) to 96 s (60 atoms, 20 k-points, bands at 20 k-points) on 16 vCPUs (AMD EPYC), summing to 4.5 min.", "r²SCAN single point with band energies, 2 runs (5 atoms, bands at 1 k-point): 5 s (147 k-points) and 5 s (243 k-points) on 4 vCPUs (AMD EPYC).", "HSE06 single point with band energies (5 atoms, 147 k-points, bands at 1 k-point): 11 s on 16 vCPUs (AMD EPYC).", "HSE06 single point, 4 runs (cell with vacuum): from 21 s (20 atoms, 9 k-points) to 2.1 min (40 atoms, 9 k-points) on 16 vCPUs (AMD EPYC), summing to 4.1 min.", "Together these used 6.6 vCPU-hours.", "These runs were for 4 cuts of its faces together."]}}